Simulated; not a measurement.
{"formula": "ScNi12Sn3", "space_group": "P4/mmm", "property": "Bader charges", "method": {"name": "r²SCAN, with Bader's analysis of the density", "program": "our DFT code", "known_error": "In our tests on over 100 crystals, our DFT code's and VASP's mean charges of an element differed by 0.01 e in the median, and by about 0.3 e at most, in perchlorates, where our DFT code's match a calculation with all the electrons."}, "notes": ["Sites are numbered by element in the order of the structure's list, and are given only where an element's atoms differ by 0.05 e or more.", "A Bader charge is not an oxidation state: in a salt it's usually smaller, and in an alloy it also counts how the atoms share the space.", "Our own script averages the atoms' charges, and gives any maximum of the density on a bond between two like atoms of a non-metal or metalloid to those atoms.", "Electrons between the atoms, as in an electride, count as an atom's unless the density has a maximum there.", "The values leave out spin–orbit coupling."], "caution": "The crystal's structure or ground state is in some doubt; see the notes after the results.", "structure": {"cell": {"a": 3.694, "c": 14.669}, "sites": [["Sc", "1a", 0, 0, 0], ["Ni", "1c", 0.5, 0.5, 0], ["Ni", "1d", 0.5, 0.5, 0.5], ["Ni", "2h", 0.5, 0.5, 0.2506], ["Ni", "4i", 0, 0.5, 0.1245], ["Ni", "4i", 0, 0.5, 0.3744], ["Sn", "1b", 0, 0, 0.5], ["Sn", "2g", 0, 0, 0.249]], "relaxed_in": "r²SCAN", "starting_structure": "a calculated one, made by putting other elements into a structure from the Materials Project or the Crystallography Open Database and relaxing it with the learned potential PET-OMat"}, "values": {"mean_charges_e": {"Sc": 1.51, "Ni": -0.27, "Sn": 0.57}, "charges_of_unlike_sites_e": {"Ni1": -0.46, "Ni2": -0.19, "Ni3": -0.2, "Ni4": -0.35, "Ni5": -0.19}, "mean_basin_volumes_Å3": {"Sc": 9.3, "Ni": 12.2, "Sn": 14.7}}, "ground_state": {"method": "r²SCAN", "program": "our DFT code", "energy_above_hull_meV_per_atom": 23, "magnetic_order": "ferromagnetic", "kind_of_order_is_decided_in_this_method": false}, "notes_on_the_results": {"notes": ["The remaining notes are on the crystal's structure and ground state.", "The magnetic order is undecided, since the lowest states are too close to rank with confidence. DFT often gives a metal weak moments that the real one lacks, so this one's may not be real."]}, "run_times": {"this_property": ["Our DFT code, r²SCAN single point with Bader charges (16 atoms, 1,296 k-points, spin-polarised): 97 s on 16 vCPUs (AMD EPYC)."]}}